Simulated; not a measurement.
{"formula": "Pd6CuZn2", "space_group": "P4_2/mnm", "property": "Bader charges", "method": {"name": "r²SCAN, with Bader's analysis of the density", "program": "our DFT code", "known_error": "In our tests on over 100 crystals, our DFT code's and VASP's mean charges of an element differed by 0.01 e in the median, and by about 0.3 e at most, in perchlorates, where our DFT code's match a calculation with all the electrons."}, "notes": ["A Bader charge is not an oxidation state: in a salt it's usually smaller, and in an alloy it also counts how the atoms share the space.", "Our own script averages the atoms' charges, and gives any maximum of the density on a bond between two like atoms of a non-metal or metalloid to those atoms.", "Electrons between the atoms, as in an electride, count as an atom's unless the density has a maximum there."], "structure": {"cell": {"a": 7.914, "c": 4.064}, "sites": [["Pd", "4f", 0.3653, 0.3653, 0], ["Pd", "8i", 0.0221, 0.3257, 0], ["Cu", "2a", 0, 0, 0], ["Zn", "4g", 0.3074, 0.6926, 0]], "relaxed_in": "r²SCAN", "starting_structure": "a calculated one from the Open Quantum Materials Database"}, "values": {"mean_charges_e": {"Pd": -0.23, "Cu": 0.25, "Zn": 0.55}, "mean_basin_volumes_Å3": {"Pd": 15.8, "Cu": 10.8, "Zn": 10.9}}, "ground_state": {"method": "r²SCAN", "program": "our DFT code", "energy_above_hull_meV_per_atom": 0, "magnetic_order": "none"}, "run_times": {"this_property": ["Our DFT code, r²SCAN single point with Bader charges (18 atoms, 350 k-points): 86 s on 4 vCPUs (Intel Xeon)."]}}